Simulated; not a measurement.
{"fragment": "CH3CNHCH3", "formula": "C3H7N", "face": "CoSi₂(110)", "about": "Part of a network of reactions for the thermal atomic layer deposition of CoSi2 on itself. The slab was cut from the crystal at rev-vdW-DF2's lattice (a = 5.349 Å), and is 7.6 Å thick, with its lowest 60% of atoms held and Co and Si outermost. In rev-vdW-DF2 its surface energy is 16% above that of the lowest face that was tried, (111), at chemical potentials midway between those of the film's equilibria with its two neighbouring solids. In rev-vdW-DF2's tests of this slab with Cl, CO and an adatom, a finer k-mesh than the energies' moved an energy of adsorption by up to 0.03 eV (1.8%), a wider cell (where the site was the same) by 0.02 eV (1.3%), and more held layers by 0.03 eV (1.8%), where the percentages are of those energies' mean size.", "method": "Plane-wave PAW DFT. rev-vdW-DF2 made the structures and vibrations, from starts that learned potentials proposed, and r²SCAN+rVV10, optB88-vdW and RPBE are single points on those structures. optB88-vdW is close kin to rev-vdW-DF2, so their agreement shows little, and RPBE has no dispersion, so it binds large fragments too weakly. A star marks what is adsorbed. Each fragment is alone in its cell on a clean face, where a film that grows is crowded and rough. Energies are electronic, with no zero-point energy unless they say so. The slab is Co30Si60, with its lowest 54 atoms held, in a cell of 1.21 nm² by 25 Å, with a dipole correction. Its k-mesh is 2×2 shifted for structures and 3×3 shifted for energies, which are extrapolated from a Gaussian smearing of 0.2 eV. Each energy had a search for lower electronic states. rev-vdW-DF2's also tested for a magnet, and the other methods have spin only where it found one. Free molecules and solids were relaxed in rev-vdW-DF2 too, in cells and meshes of their own, and each method has one cutoff for them and the slab. Atoms count as bonded within 1.22 times the sum of their covalent radii plus 0.1 Å, and hollows of different stacking aren't told apart. Wavenumbers are with the slab held still, so by the reduced mass the stretch of a bond to one of its atoms is too low, by up to about half where that atom is much the lighter.", "search": "The learned potential PET-MAD relaxed 112 starts, which were made by docking it at random sites. It then tried 64 changes to the lowest. Another learned potential relaxed 144 more starts. DFT relaxed 5 of the proposed structures.", "known_errors": ["Against 9 binding energies of H, O and small molecules on Ru, Rh and Ir, derived from measurements, the mean absolute error was 0.33 eV (29% of the mean size) in rev-vdW-DF2, 0.49 (43%) in r²SCAN+rVV10, 0.33 (29%) in optB88-vdW and 0.29 (25%) in RPBE. In rev-vdW-DF2, all of them were too strong. RPBE's error is mostly that of NH₃ and two alkanes, which it binds too weakly or not at all. In rev-vdW-DF2, 7 differences between them of over 0.2 eV (0.61 on average) were 25% off, and 100% had the right sign. So rev-vdW-DF2 missed our pass mark (0.2 eV and 25%, with differences under 50% off and 85% right in sign). Trends between faces are barely tested. No measured case had a halogen, a precursor or a large ligand, or was on Mo or a compound.", "A random 75 early fragments were searched again, about three times as hard and from another seed. In rev-vdW-DF2 that found a state over 0.1 eV lower (3% of a mean formation energy) in 6 of them, by at most 0.8 eV. The larger ones among them had had about 50 to 65 starts on PET-MAD, where later ones have 112."], "formation_energy_eV": {"reaction": "3 CH4(g) + NH3(g) → CH3CNHCH3* + 4 H2(g)", "rev-vdW-DF2": 2.18, "r²SCAN+rVV10": 2.39, "optB88-vdW": 2.17, "RPBE": 3.6, "range": "1.43 eV, 55% of their mean size (0.22 eV without RPBE)", "signs": "agree"}, "in_rev-vdW-DF2": {"bonded": "C to 1 Co and 1 Si; N to 1 Co", "bonds_to_the_slab_Å": {"C5–Si(s)": [1.91], "C5–Co(s)": [2.02], "N6–Co(s)": [2.02]}, "own_bonds_Å": {"C1–C5": 1.5, "C5–N6": 1.42, "N6–C8": 1.47}, "bader_charge_e": -0.58, "bader_charges_e": {"C1": 0.02, "C5": -0.4, "N6": -1.04, "C8": 0.32}, "work_function_eV": {"clean": 5.09, "with_it": 4.13}, "d_band_centre_of_the_bonded_atoms_when_clean_eV": -1.17, "largest_move_of_a_slab_atom_Å": 0.27, "wavenumbers_cm-1": "101 121 161 205 227 248 288 343 349 435 576 771 890 988 1021 1061 1100 1144 1226 1350 1393 1405 1411 1416 1444 1451 2902 2940 2972 3003 3022 3050 3191", "poses_and_their_eV_above_it_on_the_structures_mesh": [["C to 1 Co and 1 Si; N to 1 Co", 0.0], ["C to 2 Si; N to 1 Co", 0.15], ["C to 1 Co and 1 Si; N to 1 Si", 0.16], ["C to 2 Si", 0.26], ["C to 1 Co", 0.31]], "structure_Å": "C1 0.00 0.00 2.41; H2 -0.22 1.01 2.79; H3 -0.88 -0.33 1.84; H4 0.11 -0.68 3.27; C5 1.25 -0.07 1.57; N6 2.40 0.54 2.12; H7 3.25 -0.05 2.12; C8 2.35 1.44 3.27; H9 2.10 0.90 4.19; H10 1.62 2.24 3.10; H11 3.34 1.90 3.38; Co(s) 2.10 1.16 0.21; Si(s) 1.60 -1.24 0.10"}, "run_times": ["a search for a fragment's poses with the learned potential PET-MAD (101 atoms): 808 s on 16 vCPUs (AMD EPYC).", "relaxations with a learned potential, and not DFT (101 atoms): 20 s on one shared H100.", "rev-vdW-DF2 relaxation of a slab, 6 runs (90 to 101 atoms): 25 to 210 s each on 16 vCPUs (AMD EPYC, Intel Xeon).", "rev-vdW-DF2 single point on a slab, with a search for lower electronic states, 3 runs (90 to 101 atoms): 59 to 470 s each on 16 vCPUs (AMD EPYC, Intel Xeon).", "r²SCAN+rVV10 single point on a slab, with a search for lower electronic states, 2 runs (90 to 101 atoms): 132 to 185 s each on 16 vCPUs (AMD EPYC).", "optB88-vdW single point on a slab, with a search for lower electronic states, 2 runs (90 to 101 atoms): 78 to 154 s each on 16 vCPUs (Intel Xeon).", "RPBE single point on a slab, with a search for lower electronic states, 2 runs (90 to 101 atoms): 38 to 159 s each on 16 vCPUs (AMD EPYC, Intel Xeon).", "rev-vdW-DF2 force constants of an adsorbate by finite differences in the DFT code, 2 runs (101 atoms): 467 to 1,205 s each on 16 vCPUs (AMD EPYC, Intel Xeon)."]}